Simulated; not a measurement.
{"material": "amorphous In₄₇Si₃₀Sn₂₃ oxide", "family": "amorphous oxide semiconductors", "design": {"base": "In", "second": "Sn", "second_percent": 23, "third": "Si", "third_percent": 30, "fourth": null, "fourth_percent": 0}, "nominal_atomic_percent": {"In": 17.0, "O": 63.83, "Si": 10.85, "Sn": 8.32}, "method": "One cell of this glass, which learned potentials quenched from the melt and DFT then relaxed. One cell's values scatter about the glass's. Springs kept the hot anions from pairing. So fast a quench leaves more disorder than a real glass has, and the composition may really crystallise or unmix. VASP then calculated the cells in r²SCAN+rVV10 at one k-point, without spin. A cell counts as relaxed if no force is over 0.15 eV/Å. A learned potential proposes how the ions follow a strain or a field, and directions in which it slides are pinned. That can leave one cell's modulus a fifth too high. The moduli are Voigt's averages, an upper bound. Neighbours are counted within 1.32 times the cation's usual distance to its three nearest anions, and their means are over the cations. The mean bond length averages each kind of bond's median. The formation energy is from the elements' crystals and molecules, whose runs had their own cutoff and k-meshes, with no correction. The electrons' responses are plain r²SCAN's. The spectrum is of independent electrons on a finer mesh, with the empty bands raised by HSE06's shift. Tauc's line is fitted where α is 30,000 to 200,000 per cm, and no gap is given where it ends well below the cells' lowest transitions. The index is at 633 nm, from ε∞ in a finite field, with that spectrum's dispersion.", "check_against_measurements": {"summary": "Against measurements on dense films and bulk glasses of oxides and oxynitrides, this method's mean error, and its root-mean-square error in a change, were: density 1% low and 5% (45 cases); Young's modulus 18% low and 21% (29 cases); index 1% high and 3% (34 cases); dielectric constant κ 3% low and 37% (76 cases); Tauc gap 13% low and 23% (31 cases, and 1 with no value). Over amorphous materials of all sorts, they were 1% high and 2% for 50 bond lengths, and 1% high and 13% for 53 coordination numbers. No formation energy or thermal conductivity was compared.", "properties": {"density": {"bar": "met", "least_change_taken_as_resolved": "12%"}, "Young's modulus": {"bar": "missed, with an error in a change of 21% (23% among films), against a bar of 11% and 64% for predicting no change", "least_change_taken_as_resolved": "26%"}, "refractive index": {"bar": "missed, with an error in a change of 4.1% among films, against a bar of 3.5% and 19% for predicting no change", "least_change_taken_as_resolved": "7%"}, "dielectric constant κ": {"bar": "missed, with an error in a change of 37% (45% among films), against a bar of 15% and 90% for predicting no change", "least_change_taken_as_resolved": "57%"}, "mean bond length": {"bar": "missed, with an error in a change of 2.7% among films, against a bar of 2% and 22% for predicting no change", "least_change_taken_as_resolved": "4%"}, "mean coordination number": {"bar": "missed, with an error in a change of 13% (15% among films), against a bar of 10% and 69% for predicting no change", "least_change_taken_as_resolved": "17%"}}}, "atoms_in_the_cell": {"In": 16, "O": 62, "Si": 11, "Sn": 8}, "density_g_per_cm3": 5.34, "youngs_modulus_gpa": 71.919, "mean_coordination": 5.0, "mean_bond_length_angstrom": 1.985, "formation_energy_ev_per_atom": -2.16, "bulk_modulus_gpa": 84.35, "shear_modulus_gpa": 26.482, "failures": [], "structure_from_the_learned_potential": {"cubic_cell_side_angstrom": 10.855, "positions_angstrom": {"In": [[0.668, 3.84, 7.32], [1.859, 6.172, 9.836], [4.549, 1.557, 6.691], [10.068, 0.045, 8.397], [5.248, 7.497, 8.703], [6.462, 6.618, 6.095], [8.274, 7.324, 3.311], [8.055, 5.094, 9.242], [3.102, 10.744, 2.219], [10.25, 2.73, 3.767], [7.52, 1.46, 9.405], [4.596, 10.533, 9.904], [0.064, 8.943, 1.063], [10.336, 5.502, 1.169], [5.158, 5.665, 2.621], [2.467, 9.356, 7.323]], "O": [[4.03, 9.563, 3.723], [9.416, 4.369, 2.779], [6.977, 3.047, 3.447], [3.083, 0.202, 6.067], [1.912, 2.476, 6.297], [1.77, 7.775, 0.493], [10.263, 0.032, 1.464], [1.489, 9.436, 2.676], [3.161, 1.819, 2.259], [2.885, 4.97, 5.311], [5.973, 10.511, 5.331], [8.829, 9.342, 3.477], [8.426, 1.843, 1.331], [6.696, 8.328, 7.235], [3.103, 3.177, 10.65], [8.121, 9.646, 0.77], [10.587, 9.131, 9.672], [9.042, 10.204, 6.534], [9.369, 4.18, 7.89], [5.973, 5.191, 4.609], [1.223, 3.719, 3.478], [9.863, 7.356, 1.872], [0.197, 2.477, 1.34], [1.083, 2.478, 8.923], [9.09, 0.98, 3.893], [8.736, 4.511, 0.202], [8.016, 10.209, 9.029], [6.267, 8.056, 4.158], [7.459, 3.56, 6.053], [5.793, 1.182, 10.71], [6.215, 10.441, 2.731], [3.826, 7.311, 2.212], [5.727, 4.09, 1.073], [0.408, 5.922, 6.219], [8.411, 7.698, 9.833], [0.733, 0.635, 4.697], [2.197, 4.941, 8.2], [3.961, 6.886, 10.405], [5.063, 2.763, 5.23], [2.683, 0.616, 9.98], [6.015, 0.692, 7.919], [3.376, 4.597, 2.733], [1.841, 7.591, 8.184], [0.894, 10.837, 7.215], [1.374, 4.938, 0.688], [6.749, 3.376, 9.324], [8.724, 6.726, 5.311], [9.749, 7.608, 7.583], [10.087, 3.0, 5.822], [8.627, 1.664, 7.588], [1.514, 6.371, 3.499], [7.146, 5.985, 2.186], [2.678, 8.058, 5.636], [6.654, 5.958, 8.168], [3.958, 2.419, 8.557], [4.479, 6.594, 7.002], [10.562, 6.375, 9.849], [6.058, 8.85, 10.159], [3.802, 9.454, 0.721], [9.647, 1.33, 10.013], [10.825, 8.394, 5.255], [4.202, 9.346, 8.325]], "Si": [[9.936, 7.703, 9.172], [6.351, 3.593, 4.835], [1.62, 0.951, 6.039], [2.544, 2.114, 9.405], [8.798, 3.08, 6.811], [9.973, 1.455, 0.73], [2.222, 4.957, 3.876], [10.15, 7.118, 6.065], [3.389, 7.88, 0.713], [5.672, 9.587, 4.015], [7.634, 9.088, 10.218]], "Sn": [[10.038, 10.198, 4.812], [8.095, 0.03, 2.357], [7.082, 10.174, 6.955], [2.526, 6.309, 6.729], [5.101, 3.038, 10.35], [2.493, 8.08, 3.711], [7.667, 3.975, 1.83], [2.09, 3.299, 1.596]]}}, "structure_relaxed_by_dft": {"cubic_cell_side_angstrom": 10.832, "positions_angstrom": {"In": [[0.653, 3.843, 7.303], [1.864, 6.16, 9.825], [4.546, 1.553, 6.674], [10.061, 0.062, 8.381], [5.25, 7.477, 8.693], [6.46, 6.591, 6.084], [8.259, 7.303, 3.302], [8.063, 5.102, 9.237], [3.111, 10.718, 2.293], [10.214, 2.731, 3.755], [7.501, 1.462, 9.393], [4.588, 10.504, 9.899], [0.054, 8.941, 1.067], [10.336, 5.491, 1.186], [5.139, 5.66, 2.602], [2.471, 9.339, 7.326]], "O": [[4.013, 9.513, 3.756], [9.394, 4.392, 2.799], [6.975, 3.033, 3.426], [3.084, 0.197, 6.057], [1.909, 2.481, 6.285], [1.756, 7.772, 0.505], [10.247, 0.048, 1.475], [1.457, 9.432, 2.71], [3.206, 1.811, 2.187], [2.891, 4.972, 5.293], [5.979, 10.483, 5.327], [8.794, 9.322, 3.472], [8.403, 1.852, 1.333], [6.704, 8.303, 7.228], [3.085, 3.158, 10.611], [8.116, 9.637, 0.774], [10.576, 9.128, 9.65], [9.039, 10.187, 6.511], [9.341, 4.181, 7.863], [5.947, 5.174, 4.59], [1.232, 3.676, 3.478], [9.838, 7.348, 1.867], [0.198, 2.494, 1.334], [1.053, 2.473, 8.891], [9.057, 0.984, 3.897], [8.744, 4.491, 0.208], [8.003, 10.188, 9.013], [6.259, 8.022, 4.158], [7.419, 3.55, 6.037], [5.774, 1.195, 10.696], [6.181, 10.41, 2.727], [3.8, 7.3, 2.232], [5.711, 4.094, 1.057], [0.409, 5.894, 6.211], [8.405, 7.684, 9.81], [0.747, 0.633, 4.665], [2.204, 4.919, 8.194], [3.956, 6.875, 10.404], [5.036, 2.722, 5.177], [2.672, 0.599, 9.87], [6.0, 0.685, 7.91], [3.371, 4.578, 2.718], [1.833, 7.574, 8.182], [0.887, 10.807, 7.178], [1.388, 4.932, 0.687], [6.745, 3.382, 9.303], [8.699, 6.692, 5.303], [9.739, 7.599, 7.558], [10.056, 2.992, 5.802], [8.601, 1.66, 7.569], [1.477, 6.33, 3.475], [7.126, 5.987, 2.164], [2.648, 8.035, 5.639], [6.643, 5.935, 8.163], [3.95, 2.455, 8.51], [4.479, 6.591, 6.979], [10.544, 6.358, 9.825], [6.046, 8.826, 10.164], [3.781, 9.454, 0.746], [9.621, 1.331, 9.994], [10.803, 8.358, 5.212], [4.21, 9.317, 8.312]], "Si": [[9.933, 7.696, 9.147], [6.322, 3.573, 4.807], [1.623, 0.952, 6.016], [2.533, 2.12, 9.347], [8.765, 3.076, 6.789], [9.95, 1.466, 0.732], [2.216, 4.93, 3.865], [10.131, 7.092, 6.045], [3.375, 7.874, 0.73], [5.655, 9.55, 4.022], [7.623, 9.07, 10.203]], "Sn": [[10.026, 10.177, 4.786], [8.06, 0.041, 2.362], [7.084, 10.15, 6.951], [2.535, 6.288, 6.73], [5.086, 3.048, 10.311], [2.439, 8.043, 3.719], [7.653, 3.98, 1.821], [2.095, 3.287, 1.586]]}}, "run_times": ["melt and quench on the learned potential PET-MAD-S 1.6 (with VASP's single points, to correct its pressure), 6 runs (97 to 102 atoms): 4,187 to 5,223 s each on 16 vCPUs (AMD EPYC).", "r²SCAN+rVV10 relaxation in VASP, 6 runs (97 to 102 atoms): 548 to 5,019 s each on 16 vCPUs (AMD EPYC).", "r²SCAN response to a field in VASP, 4 runs (97 to 102 atoms): 1,741 to 4,522 s each on 16 vCPUs (AMD EPYC).", "r²SCAN+rVV10 force constants in VASP, 4 runs (97 to 102 atoms): 1,143 to 2,133 s each on 16 vCPUs (AMD EPYC).", "r²SCAN+rVV10 elastic constants in VASP, 6 runs (97 to 102 atoms): 1,226 to 2,526 s each on 16 vCPUs (AMD EPYC).", "HSE06 levels in VASP, 4 runs (97 to 102 atoms): 263 to 354 s each on 16 vCPUs (AMD EPYC).", "r²SCAN optical spectrum in VASP, 4 runs (97 to 102 atoms): 1,806 to 2,602 s each on 16 vCPUs (AMD EPYC)."]}